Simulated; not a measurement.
{"formula": "Ga7Te10", "space_group": "R32", "property": "Pockels effect", "method": {"name": "r²SCAN perturbation theory for χ⁽²⁾, the Raman tensors and the Born charges, and r²SCAN+rVV10 finite displacements for the vibrations at Γ, in a clamped cell at 0 K and at low optical frequency", "program": "The DFT code, with our own scripts for combining those by Veithen, Gonze and Ghosez's formula", "known_error": "In our tests on three crystals whose gaps in r²SCAN are under 1.5 eV, CdSe's r was 0.9 times the measured one, GaAs's 1.4 times, and CuCl's had the wrong sign."}, "notes": ["r is in Voigt's notation, with x along a and z along c. Symmetry gives the entries that aren't listed, and all change sign in the inverted crystal.", "Each largest value is over all polarisations of the light and directions of the field. The field's sense, which isn't given, is the one that makes r positive, and its parts' signs follow that.", "A field E changes the refractive index n by −n³rE/2.", "The values leave out spin–orbit coupling.", "The remaining notes are on the crystal's structure and ground state.", "Without spin–orbit coupling, a narrow gap in r²SCAN+rVV10 of a compound of Sb, Te, Hg or Tl can be too wide as well as too narrow."], "values": {"largest_r_pm_per_V": 1.96, "largest_n3r_pm_per_V": 51.2, "largest_n3r_over_the_permittivity_along_the_field_pm_per_V": 4.6, "of_the_largest_r": {"light_polarised": "at θ = 82° from z and φ = 30° from x", "field": "along b", "electrons_part_pm_per_V": 1.65, "ions_part_pm_per_V": 0.31, "clamped_permittivity_along_the_field": 11.1, "vibrations_that_give_most": [{"frequency_cm-1": 54, "part_pm_per_V": 0.39, "kinetic_energy": "78% on Te and 22% on Ga"}]}, "r_pm_per_V": {"r11": 1.92, "r41": 0.29}, "electrons_parts_pm_per_V": {"r11": 1.69, "r41": 0.0}, "ions_parts_pm_per_V": {"r11": 0.23, "r41": 0.29}, "refractive_indices_for_light_polarised": {"across c": 2.964, "along c": 3.082}}, "structure": {"cell": {"a": 14.389, "c": 17.886}, "sites": [["Ga", "6c", 0, 0, 0.069], ["Ga", "18f", 0.0042, 0.4166, 0.7488], ["Ga", "18f", 0.0787, 0.1929, 0.2691], ["Te", "6c", 0, 0, 0.332], ["Te", "9d", 0.5872, 0, 0], ["Te", "9e", 0.1717, 0, 0.5], ["Te", "18f", 0.0316, 0.4665, 0.3954], ["Te", "18f", 0.0532, 0.8621, 0.1279]], "relaxed_in": "r²SCAN+rVV10", "starting_structure": "a measured one from the Crystallography Open Database"}, "ground_state": {"method": "r²SCAN+rVV10", "program": "dft", "energy_above_hull_meV_per_atom": 0, "magnetic_order": "none"}, "notes_on_the_results": {"notes": ["The electrons' response keeps r²SCAN's own gap, which is about 1.3 eV on its k-mesh, though a mesh can miss the band edges. The cell is clamped, as above its acoustic resonances, so the part that a piezoelectric strain adds is left out.", "The product n³r is largest for about the same light and field as r.", "The ratio of n³r to the clamped permittivity along the field is largest for about the same light and field as r."]}, "run_times": {"this_property": ["r²SCAN DFPT Raman tensors and χ⁽²⁾ with their ground state (34 atoms, 3×3×3 k-mesh, 5×5×5 k-mesh for the density and further k-points of its own for the field's response): 39 min on 16 vCPUs (Intel Xeon).", "r²SCAN+rVV10 finite-difference Γ-point phonons with their ground state (34 atoms, 3×3×3 k-mesh): 32 s on one H100 GPU.", "r²SCAN DFPT permittivity and Born charges with their ground state (34 atoms, 3×3×3 k-mesh, 5×5×5 k-mesh for the density and further k-points of its own for the field's response): 5.8 min on 16 vCPUs (Intel Xeon 6975P-C).", "Together these used 12 vCPU-hours and 32 s of an H100."]}}